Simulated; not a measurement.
{"property": "capture of carriers at a defect's level", "host": "wurtzite GaN", "formula": "GaN", "space_group": "P6_3mc", "defect": "Al on a site of Ga next to Be on a site of Ga", "symbol": "Al_Ga–Be_Ga", "level": "(0/-1)", "series": ["Capture at the levels of Al_Ga–Be_Ga in wurtzite GaN", "Capture at the (0/-1) level of Al_Ga in wurtzite GaN, alone and with a neighbouring defect", "Capture at the (0/-1) level of Be_Ga in wurtzite GaN, alone and with a neighbouring defect"], "method": "Every value is calculated by DFT, and not measured, in our plane-wave PAW DFT code. Each is under its method's name: the screened hybrid HSE06; DD-r²SCAN, which is r²SCAN with a share of 1/ε∞ = 0.184 of unscreened exact exchange; the middle-range hybrid HISS; or plain r²SCAN, whose gap is too narrow. The cell has 156 sites, on r²SCAN's lattice, with one mean-value k-point and smooth cutoffs centred on 480 eV (HSE06 and HISS) and 510 eV (DD-r²SCAN and r²SCAN). Each charge's start came from a search of many sites, shapes and spins in r²SCAN and HSE06, on an earlier build. HSE06 relaxed those starts. To find two states that a downhill path joins, one charge's structure is then given the other charge and relaxed. Each method relaxed both states at those spins, and followed each along the line through the minima, with closed shells kept unpolarised. Lower electronic states were searched for at both minima's structures, and not at the other points. The points take a looser SCF tolerance than the default, which moved a test's energy by under 0.2 meV. Where the carrier leaves its orbital on the defect, the difference of the two curves is extended as a straight line. Levels have Kumagai and Oba's correction (Phys. Rev. B 89, 195205), and count from that method's own band edges. The ions beyond the cell are added, as a second vibration that a point charge displaces, to the relaxation energies, Huang–Rhys factors, light, barriers and cross-sections. Cross-sections follow Alkauskas, Yan and Van de Walle (Phys. Rev. B 90, 075202), on each method's anharmonic curves. All take HSE06's electron–phonon coupling with the bands within 26 meV of the edge, uncorrected for the cell's charge, and a point charge's Sommerfeld factor at HSE06's harmonic mean mass. That analysis is by our own code. There is no spin–orbit coupling, dispersion term, vibrational entropy or narrowing of the gap by vibrations.", "lab_check": {"result": "This kind missed most of the marks that were set before it was compared with measurements. Only its levels passed. The figures are HSE06's, mostly for Si, Ge and GaN, and no gate oxide or silicon nitride was checked.", "levels": "Passed in HSE06 and DD-r²SCAN, and missed in the other two. 55 of 57 were found, and missed by 0.13 eV on average (10% of the gap), and by up to 0.67. DD-r²SCAN's missed by 0.13, HISS's by 0.18 and r²SCAN's by 0.28. Differences within a host missed by 0.14 eV, which is 90% of their mean size, though those over 0.2 eV had the right sign in 93% of pairs. The only three in oxides (Ga₂O₃ and ZnO) were all about 0.4 eV too shallow (34 to 71% of their depth). HSE06's gaps of GaN and AlN are 8% too narrow, and the other hybrids' 5 to 16% too wide. Oxides' gaps may be further off.", "relaxation_energies": "Missed. 20 were too large by 0.17 eV on average (53% of the measured mean), as an offset and not a factor, and the other hybrids' were larger still. In GaN about 0.07 eV of that comes from how the measured ones are defined. Changes within a host were good to 28%, and those over 0.1 eV had the right sign in 96% of pairs. Ten phonon energies were 37% too low, largely as they leave out the ions beyond the cell.", "light": "Missed. All 16 energies were too low, by 0.45 eV on average (17%; DD-r²SCAN's missed by 12% and HISS's by 11%) and by up to 1.3 in ZnO, though changes over 0.2 eV within a host all had the right sign. Ten widths in GaN were within 11% on average, but their order was unreliable.", "cross_sections": "Missed badly. 30 of 44 got a value. The 16 that release under three times their relaxation energy were off by a median factor of 10, and by up to 10⁵. The other 14 were off by a median factor of about 6,000, and by up to 10¹⁰ or more, nearly all too low, as were all 7 at attractive centres.", "barriers": "Missed. The cross-sections' own had a value for only 11, which missed by 0.02 eV on average, or as much as their size. Of the 16 classical barriers on the curves, 8 were under 0.1 eV, and the rest were 0.12 to 2.3 eV. So a high barrier or a small cross-section here doesn't show that the real capture is slow."}, "known_error": "A random sample, of 69 levels of 25 defects, was repeated in HSE06 in a cell about twice as large, at one k-point. In gaps over 2 eV the levels moved by 0.3% of the gap on average, the relaxation energies by 1.5% of their mean and the barriers by 5% of theirs. In narrower gaps those were 1.3%, 7% and 27%, the last mostly in a few cases. Cross-sections typically moved under twofold, but at worst by over 10⁵ (in Ge). By the later, fuller set of those repeats, about one in nine distances between the minima, and one in seven Huang–Rhys factors, moved by 10% or more. Searching 26 crossings in all coordinates changed their barriers by about 20% of their mean, and lowered 5 by over 0.1 eV. In a small cell, VASP's HSE06 repeated 172 sums of the two relaxation energies to 0.3% of their mean in the wider gaps, and to 0.5% in the narrower. In one more it ended in another electronic state, and was 55% higher. A barrier that rests on an extended curve is rough. Searching 61 defects again, with three times the random moves, found a lower state at 7 of their 183 stable charges (4%).", "definitions": "Q is the mass-weighted distance along the straight line from the higher charge's minimum (x = 0) to the lower's (x = 1). A charge's relaxation energy is its energy at the other's structure above its own minimum. Its phonon energy is from the cell's curvature along Q about that minimum, and its Huang–Rhys factor counts the phonons in its relaxation. A barrier on the curves is the least classical energy at which the two states meet, with the carrier at its band's edge. Tunnelling or a crossing off the line can make a real activation energy far lower, and a repulsive centre's field adds to it. Marcus's is (released − λ)²/4λ, for the mean relaxation energy λ, where the two are within twofold. A capture is inverted if it releases more than the final charge's relaxation energy. Light's energies are vertical ones, between the level and that band's edge. They're given where they lie in the gap and both charges keep the carrier on the defect, and don't show that it glows. A width is at half height, for a Gaussian. It takes one vibration along the line for all those in the cell, and so is narrower than they would give wherever soft and stiff ones both take part. A cross-section is for direct capture by many phonons alone, into one final structure, and is the coefficient over √(3kT/m), with the density-of-states mass. It leaves out capture through excited or hydrogen-like states, other vibrations, Auger capture and light, so a real one can be far larger. The carrier is taken to be in its band, though many oxides trap holes by themselves. A host's atom between the sites, with an empty site beside it, has sometimes just swung aside by about 1 Å, with its bonds whole. A small v is a vacancy.", "notes_with_values_in_HSE06_unless_they_name_another_method": ["Some of these results are doubtful; see the notes after them."], "band_gap_eV": {"HSE06": 3.21, "DD-r²SCAN": 3.69, "HISS": 4.06, "r²SCAN": 2.36}, "level_above_valence_band_eV": {"HSE06": 0.44, "DD-r²SCAN": 0.75, "HISS": 0.92, "r²SCAN": -0.05}, "distance_between_the_minima_u½Å": {"HSE06": 2.71, "DD-r²SCAN": 2.76, "HISS": 2.86, "r²SCAN": 2.35}, "longest_move_of_an_atom_Å": {"HSE06": 0.46, "DD-r²SCAN": 0.47, "HISS": 0.48, "r²SCAN": 0.41}, "part_of_each_relaxation_energy_from_ions_beyond_the_cell_eV": 0.14, "states": [{"charge": 0, "net_spin_μB": 1, "structure_in_HSE06": "One Be lies 0.44 Å from a 4-fold site of Ga, with 3 N at 1.71 Å. Those two atoms are 3.60 Å apart.", "relaxation_is_a_rough_one_from_an_extended_curve_in": "HSE06, DD-r²SCAN, HISS and r²SCAN", "relaxation_energy_eV": {"HSE06": 0.92, "DD-r²SCAN": 1.11, "HISS": 1.28, "r²SCAN": 0.54}, "phonon_energy_meV": {"HSE06": 36, "DD-r²SCAN": 38, "HISS": 39, "r²SCAN": 27}, "Huang_Rhys_factor": {"HSE06": 23.0, "DD-r²SCAN": 27.0, "HISS": 31.0, "r²SCAN": 16.0}}, {"charge": -1, "net_spin_μB": 0, "structure_in_HSE06": "One Be lies on a 4-fold site of Ga, with 4 N at 1.82 to 1.86 Å. Those two atoms are 3.10 Å apart.", "relaxation_energy_eV": {"HSE06": 1.19, "DD-r²SCAN": 1.21, "HISS": 1.26, "r²SCAN": 0.99}, "phonon_energy_meV": {"HSE06": 50, "DD-r²SCAN": 50, "HISS": 48, "r²SCAN": 51}, "Huang_Rhys_factor": {"HSE06": 22.0, "DD-r²SCAN": 23.0, "HISS": 25.0, "r²SCAN": 18.0}}], "electron_capture": {"reaction": "Al_Ga–Be_Ga(0) + e⁻ → Al_Ga–Be_Ga(-1)", "centre": "neutral", "energy_released_eV": {"HSE06": 2.78, "DD-r²SCAN": 2.94, "HISS": 3.14, "r²SCAN": 2.41}, "Marcus's_barrier_eV": {"HSE06": 0.71, "DD-r²SCAN": 0.69, "HISS": 0.69, "r²SCAN": 0.89}, "emitted_light_eV": {"HSE06": 1.59, "DD-r²SCAN": 1.73, "HISS": 1.88, "r²SCAN": 1.42}, "its_width_at_0_K_eV": {"HSE06": 0.45, "DD-r²SCAN": 0.45, "HISS": 0.46, "r²SCAN": 0.47}, "direct_multiphonon_cross_section_at_300_K_cm²": {"HSE06": "under 1e-24", "DD-r²SCAN": "under 1e-24", "HISS": "under 1e-24", "r²SCAN": 7.4e-24}, "in_HSE06": {"coupling_eV_per_u½Å": 0.0071, "coupling_taken_at": "Al_Ga–Be_Ga(0)", "Sommerfeld_factor_at_300_K": 1.0}}, "hole_capture": {"reaction": "Al_Ga–Be_Ga(-1) + h⁺ → Al_Ga–Be_Ga(0)", "centre": "attractive", "energy_released_eV": {"HSE06": 0.44, "DD-r²SCAN": 0.75, "HISS": 0.92, "r²SCAN": -0.05}, "barrier_rests_on_an_extended_curve_in": "HSE06, DD-r²SCAN, HISS and r²SCAN", "barrier_on_the_curves_eV": {"HSE06": 0.09, "DD-r²SCAN": 0.04, "HISS": 0.04}, "Marcus's_barrier_eV": {"HSE06": 0.09, "DD-r²SCAN": 0.04, "HISS": 0.02, "r²SCAN": 0.21}, "absorbed_light_that_frees_the_carrier_eV": {"HSE06": 1.62, "DD-r²SCAN": 1.96, "HISS": 2.18, "r²SCAN": 0.95}, "doubts_on_the_cross_section": "The coupling along the line is very weak, as it is where symmetry forbids it, so other vibrations, or a band just past the edge, may carry the capture. An attractive centre often captures much faster through its hydrogen-like states.", "direct_multiphonon_cross_section_at_300_K_cm²": {"HSE06": 8.3e-18, "DD-r²SCAN": 5.4e-17, "HISS": 5.5e-17, "r²SCAN": 1e-19}, "its_range_among_the_hybrids_in_decades": 0.8, "in_HSE06": {"coupling_eV_per_u½Å": 0.0009, "coupling_taken_at": "Al_Ga–Be_Ga(0)", "Sommerfeld_factor_at_300_K": 12.0, "coefficient_at_300_K_cm³_per_s": 8.3e-11, "cross_section_cm²": {"150 K": 5.5e-18, "450 K": 1.1e-17}, "its_activation_energy_near_300_K_eV": 0.02}}, "agreement_between_methods": {"the_level_lies": {"in the gap's lower half": "HSE06, DD-r²SCAN and HISS", "outside the gap": "r²SCAN"}, "the_lower_barrier_on_the_curves_is": {"the hole's": "HSE06, DD-r²SCAN, HISS and r²SCAN"}, "the_electron's_capture_is": {"inverted": "HSE06, DD-r²SCAN, HISS and r²SCAN"}, "the_hole's_capture_is": {"not inverted": "HSE06, DD-r²SCAN, HISS and r²SCAN"}, "range_of_λ_among_the_hybrids_as_percent_of_its_mean": 19}, "atoms_in_HSE06": {"orbital_that_takes_the_carrier": "By Löwdin's projections at x = 0.5 and one k-point, which can make like atoms differ, it has 52% on N6 (mostly p) and 5% on N8 (mostly p), and 7% on the half of the atoms that is furthest from the defect.", "bonds_and_near_distances_that_change_most_Å_from_0_to_-1": ["N6–Be1 2.674 → 1.856", "N3–Be1 1.713 → 1.832", "N2–Be1 1.711 → 1.829", "N1–Be1 1.711 → 1.821", "Ga1–N1 1.970 → 1.939", "N7–Al1 1.901 → 1.932"], "columns": "atom | place at x = 0, in Å from the defect's middle | move to x = 1, in Å | moments at x = 0 and 1, in μB | Bader charges likewise", "nearest_atoms": ["Be1 | 0.82 -0.47 -1.53 | -0.01 0.01 0.46 | 0.01 0.00 | 1.72 1.72", "Al1 | -0.82 0.47 1.53 | 0.09 -0.05 -0.07 | 0.03 0.00 | 2.48 2.48", "N1 | -0.65 0.38 -1.70 | -0.02 0.01 0.02 | 0.02 0.00 | -1.85 -1.80", "N2 | 2.30 0.38 -1.71 | 0.02 0.01 0.03 | 0.01 0.00 | -1.85 -1.80", "N3 | 0.82 -2.18 -1.71 | 0.00 -0.02 0.03 | 0.01 0.00 | -1.85 -1.80", "N6 | 0.78 -0.45 1.15 | 0.00 0.00 -0.36 | 0.69 0.00 | -1.44 -2.01", "N7 | -0.78 0.45 3.43 | 0.01 -0.01 -0.04 | 0.04 0.00 | -1.86 -1.87", "Ga1 | -0.76 0.44 -3.67 | 0.02 -0.01 0.05 | 0.00 0.00 | 1.68 1.68", "N8 | 2.42 0.45 3.48 | -0.01 -0.01 -0.04 | 0.04 0.00 | -1.68 -1.69"]}, "curves_in_HSE06": {"columns": "x | Q in u½Å | the cell's energy in eV above its own minimum, of Al_Ga–Be_Ga(0) | of Al_Ga–Be_Ga(-1). Brackets mark a point that the curve leaves out, as one charge's electrons are changing their state there or before it, and a dash one that wasn't obtained.", "points": ["-1.43 | -3.87 | 2.597 | 5.148", "-1.05 | -2.84 | 1.399 | 3.732", "-0.70 | -1.89 | 0.607 | 2.624", "-0.38 | -1.02 | 0.172 | 1.800", "0.00 | 0.00 | 0.000 | 1.044", "0.25 | 0.68 | 0.066 | 0.650", "0.50 | 1.35 | 0.222 | 0.334", "0.75 | 2.03 | (0.318) | 0.102", "1.00 | 2.71 | (0.283) | 0.000", "1.31 | 3.55 | (0.560) | 0.302", "1.42 | 3.84 | (0.886) | 0.640", "1.57 | 4.24 | (1.703) | 1.477", "1.69 | 4.57 | (2.898) | 2.695"]}, "host_crystal": {"primitive_cell_Å": ["3.1839 0.0000 0.0000", "-1.5920 2.7574 0.0000", "0.0000 0.0000 5.1846"], "supercell_matrix": [[3, -1, 1], [-2, -3, 2], [1, -2, -2]], "nearest_image_Å": 12.6, "means_over_directions_in_r²SCAN": {"optical_permittivity": 5.43, "static_permittivity": 9.95, "mean_longitudinal_optical_phonon_meV": 91}, "masses_of_one_band_and_valley_in_HSE06": {"electron": {"density_of_states": 0.2, "harmonic_mean": 0.2}, "hole": {"density_of_states": 1.4, "harmonic_mean": 0.51}}}, "notes_on_the_results": {"notes_with_values_in_HSE06_unless_they_name_another_method": ["In r²SCAN the level lies outside the gap, so one of the two charges would give up its carrier to a band."]}, "run_times": ["HSE06 relaxation and search for lower electronic states in our DFT code, 3 runs (156 atoms): 18 to 49 s each on one H100.", "HSE06 in our DFT code: both charges' relaxations, the points of both curves, and the searches for lower electronic states (156 atoms): 177 s on one H100.", "HSE06 relaxation of the perfect supercell, and band edges in the primitive cell, in our DFT code (156 atoms): 19 s on one H200.", "HSE06 electron–phonon couplings with the band edges in our DFT code (156 atoms): 93 s on one H100.", "DD-r²SCAN in our DFT code: both charges' relaxations, the points of both curves, and the searches for lower electronic states (156 atoms): 229 s on one H100.", "DD-r²SCAN relaxation of the perfect supercell, and band edges in the primitive cell, in our DFT code (156 atoms): 17 s on one H200.", "HISS in our DFT code: both charges' relaxations, the points of both curves, and the searches for lower electronic states (156 atoms): 315 s on one H100.", "HISS relaxation of the perfect supercell, and band edges in the primitive cell, in our DFT code (156 atoms): 28 s on one H200.", "r²SCAN in our DFT code: both charges' relaxations, the points of both curves, and the searches for lower electronic states (156 atoms): 722 s on 32 vCPUs (Intel Xeon 6975P-C).", "r²SCAN relaxation of the perfect supercell, and band edges in the primitive cell, in our DFT code (156 atoms): 12 s on one H200."]}